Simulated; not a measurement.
{"material": "amorphous Al₄₄Si₄₂Y₁₄ oxide", "family": "silicate, aluminate and oxynitride glasses", "design": {"Al": 44, "Mg": 0, "Sr": 0, "La": 0, "Y": 14, "Sc": 0, "Ta": 0, "Ti": 0, "nitrogen": 0}, "nominal_atomic_percent": {"Al": 16.24, "Si": 15.5, "Y": 5.17, "O": 63.1}, "method": "A learned potential (a NEP fitted to r²SCAN) cooled 16 melts of about 400 atoms from 3648 K at 7 K/ps in LAMMPS. Anions were kept from pairing in the melts, and any percentage of N in the name is of the anions. The densities and neighbours are the potential's, at 300 K, over the 16 that stayed amorphous. The mean coordination counts the anions around a cation, which lie within 2.4 Å of Al, 2.1 Å of Si and 3 Å of Y. The neighbours are counted in the same way. The rest are means over small cells, which the potential quenched faster. r²SCAN in the DFT code relaxed the atoms without spin, in a cell whose volume the potential had set, and HSE06 was run on the result. A gap lies between a cell's highest filled and lowest empty levels at Γ, so tail and defect states count. The formation energy is from the elements' crystals and O₂ and N₂ molecules, with no correction. The quench is many orders of magnitude faster than any real melt's, and the glass has no hydrogen or pores, so a deposited film may be denser or lighter. This composition may crystallise or unmix when it is really melted.", "check_against_measurements": {"summary": "This method's density was compared with 56 measurements on bulk silicate, aluminate and oxynitride glasses, of which 23 were new after the potential's last refit. It was 4% low on average and 11% low at worst, in the only glass with Ta, and a change between two glasses was off by 3.7% (root mean square). Only one glass had Ti, and every one with nitrogen also had Mg, Sr, Sc, Y or La. The number density is the same quantity over the known mean mass, so it has the same errors. No deposited film was compared, and nor was any gap, formation energy or coordination number.", "properties": {"density": {"bar": "met", "least_change_taken_as_resolved": "8%"}, "number density": {"bar": "met", "least_change_taken_as_resolved": "8%"}}}, "density_g_per_cm3": {"mean": 2.941, "standard_error": 0.014}, "atoms_per_nm3": {"mean": 75.575, "standard_error": 0.365}, "mean_coordination": {"mean": 4.485, "standard_error": 0.011}, "formation_energy_ev_per_atom": {"mean": -3.128, "standard_error": 0.006}, "r2scan_gap_ev": {"mean": 4.499, "standard_error": 0.09}, "hse06_gap_ev": {"mean": 5.595, "standard_error": 0.091}, "each_glass_density_g_per_cm3": [2.845, 3.008, 2.938, 2.917, 2.939, 2.941, 2.878, 3.062, 2.995, 2.937, 2.846, 2.899, 2.97, 2.966, 2.951, 2.957], "neighbours": {"Al": {"O": {"number": 4.251, "distance_angstrom": 1.802}}, "Si": {"O": {"number": 4.005, "distance_angstrom": 1.632}}, "Y": {"O": {"number": 6.654, "distance_angstrom": 2.392}}}, "small_cells": {"asked": 6, "relaxed": 6, "with_hse06": 6, "whose_relaxation_ended_early": 0, "with_crystalline_order": 0}, "run_times": ["a learned potential's quench at 7 K/ps in LAMMPS, 4 melts to a run, 4 runs (401 atoms): 3,879 to 4,939 s each on 4 vCPUs (AMD EPYC).", "a learned potential's quench of 6 small cells in LAMMPS (76 atoms): 242 s on 4 vCPUs (AMD EPYC).", "r²SCAN relaxation, 6 runs (76 to 81 atoms): 20 to 42 s each on 16 vCPUs (AMD EPYC, Intel Xeon).", "r²SCAN single point, 6 runs (76 to 81 atoms): 5 to 8 s each on 16 vCPUs (AMD EPYC, Intel Xeon).", "HSE06 single point, 6 runs (76 to 81 atoms): 11 to 16 s each on 16 vCPUs (AMD EPYC, Intel Xeon)."]}